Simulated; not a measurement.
{"reaction": "Co(acac)3 → Co(acac)2 + acac", "what": "Loss of acac from tris(acetylacetonato)cobalt as a radical, in the gas", "ligands": {"acac": "acetylacetonato"}, "about": "Each species is calculated as one uncharged molecule in vacuum, in its lowest form found, whatever its form in a real solid, liquid or vapour. Molecules are chosen to fill series, and some have never been made.", "series": ["Loss of acac from M(acac)3 as a radical, in the gas", "Loss of X from CoX3 as a radical, in the gas"], "method": {"program": "The DFT code, in Gaussian basis sets, with all electrons and scalar relativity (X2C).", "structures": "Shapes, conformers and spins were searched with the learned potential OrbMol-v2. The lowest few of each spin were then relaxed in PBE0-D3(BJ), which also gave the harmonic vibrations. That used x2c-TZVPPall on C and H, and the energies' basis on other atoms.", "energies": "Single points on those structures, each with a search for lower electronic states, in x2c-TZVPPall (quadruple zeta from K on) with added diffuse functions, and with no counterpoise correction. Open shells are unrestricted, and so is a singlet where that lowers it. Each species has the spin that is lowest in ωB97M-V, which is the main method. ωB97M(2) is a double hybrid. Its second-order term can fail badly for a partly filled d shell, above all in the first row.", "thermal_terms": "An ideal gas at 1 bar, of rigid rotors with PBE0-D3(BJ)'s unscaled harmonic vibrations. The entropy of modes under about 100 cm⁻¹ is damped by Grimme's formula. Only one conformer counts, so entropies and free energies of floppy molecules are rough. All the methods share these terms, and the spin–orbit shift.", "charges_and_bond_orders": "Intrinsic charges and spin populations come from the DFT code's own form of intrinsic atomic orbitals, and bond orders are Wiberg–Mayer indices in similar orbitals.", "spin_orbit_coupling": "Only degenerate radicals' first-order lowering is counted, from their PBE0 orbitals, or for a free atom from the DFT code's built-in PBE atom."}, "check_against_measurements": "This reaction counts as unchecked, as the check had too few cases like it. On 30 measured transition metals' bond enthalpies (nearly all to F, Cl or methyl, and none of them to Zr or Hf), ωB97M-V is off by a mean of 18 kJ/mol (4.8%), and passes the marks that were set beforehand.", "check_of_the_search": "Of 139 random reactions that were searched again, with 2.5 times the effort and other random starts, 0 of 263 species and 2 of 32 saddles came out over 4 kJ/mol lower. The largest fall in a barrier was 41 kJ/mol (13%). The reaction enthalpies moved by a mean of 0.1 kJ/mol (0.04%). That leaves out 1 whose repeat hadn't ended.", "doubts": ["Some of these results are doubtful; see the notes after them."], "products_less_reactants": {"enthalpy_at_298_K_kJ_per_mol": {"ωB97M-V": 177.7, "PBE0-D3(BJ)": 153.3, "r²SCAN-D4": 248.6, "ωB97M(2)": 255.8}, "agreement": "The 4 values agree on its sign. They span 102 kJ/mol, or 58% of ωB97M-V's.", "its_parts_kJ_per_mol": {"ωB97M-V electronic energy": 193.5, "spin–orbit shift": 0.0, "PBE0-D3(BJ) zero-point energy": -20.6, "heating to 298 K": 4.8}, "PBE0-D3(BJ)_entropy_at_298_K_J_per_mol_K": 258, "ωB97M-V_Gibbs_energy_at_1_bar_kJ_per_mol": {"298 K": 101, "500 K": 46, "700 K": -8}, "D3(BJ)_dispersion's_part_of_PBE0's_value_kJ_per_mol": 26.5}, "the_broken_bond_in_PBE0-D3(BJ)": {"ligand": "acac", "binds": "by 2 of its 2 possible donor atoms", "distances_Å": {"Co–O": [1.875, 1.875]}, "sum_of_those_bonds'_orders": 0.8, "ligand's_intrinsic_charge_e": -0.45, "ligand's_Bader_charge_e": -0.53, "electronic_energy_to_part_the_unrelaxed_fragments_kJ_per_mol": 327, "their_relaxation_afterwards_kJ_per_mol": {"the rest": -99, "the ligand": -59}}, "ceilings_on_the_rate": {"method": "A rough ceiling, as no path was searched: the equilibrium constant, times the rate at which the two products would rejoin if every collision of hard spheres 5 Å across did so, and at most kT/h. A barrier to rejoining, a change of spin or the need to line up makes the real rate lower, perhaps by powers of ten. It's the forward rate alone, in the high-pressure limit, so a small molecule at a reactor's pressure can be far slower, and a surface far faster. The rates aren't checked against measurements, and an error of 10 kJ/mol changes one 8-fold at 300 °C. The methods share their entropies, whose error can be tenfold too, and isn't in the spread.", "200 °C": {"log10_of_the_rate_per_s": {"ωB97M-V": 3.7, "PBE0-D3(BJ)": 6.4, "r²SCAN-D4": -4.1, "ωB97M(2)": -4.9}, "spread_across_methods_in_powers_of_ten": 11.3, "in_ωB97M-V": {"set_by": "the products' parting", "ΔH_kJ_per_mol": 177, "log10_of_the_prefactor_of_exp(−ΔH/RT)_per_s": 23.3}}, "300 °C": {"log10_of_the_rate_per_s": {"ωB97M-V": 7.2, "PBE0-D3(BJ)": 9.4, "r²SCAN-D4": 0.7, "ωB97M(2)": 0.1}, "spread_across_methods_in_powers_of_ten": 9.3, "in_ωB97M-V": {"set_by": "the products' parting", "ΔH_kJ_per_mol": 177, "log10_of_the_prefactor_of_exp(−ΔH/RT)_per_s": 23.3}}, "400 °C": {"log10_of_the_rate_per_s": {"ωB97M-V": 9.6, "PBE0-D3(BJ)": 11.5, "r²SCAN-D4": 4.1, "ωB97M(2)": 3.5}, "spread_across_methods_in_powers_of_ten": 8.0, "in_ωB97M-V": {"set_by": "the products' parting", "ΔH_kJ_per_mol": 176, "log10_of_the_prefactor_of_exp(−ΔH/RT)_per_s": 23.3}}}, "species": [{"species": "Co(acac)3", "name": "tris(acetylacetonato)cobalt", "formula": "C15H21CoO6", "spin": "singlet", "spins_tried": ["singlet", "triplet", "quintet"], "starts_relaxed": {"by the learned potential": 46, "by DFT, until clearly higher": 6}, "in_PBE0-D3(BJ)": {"bonds_to_the_centre": [{"ligand": "acac", "count": 3, "binds": "by 2 of its 2 possible donor atoms", "distances_Å": {"Co–O": [1.875, 1.875]}, "sum_of_those_bonds'_orders": 0.8, "ligand's_intrinsic_charge_e": -0.45}], "angles_degrees": {"O–Co–O": [88, 89, 96, 174, 175]}, "centre's_charge_e": {"intrinsic": 1.35, "Bader": 1.58}, "dipole_moment_D": 0.04, "highest_filled_level_eV": -6.29, "orbital_gap_eV": 5.3, "zero_point_energy_kJ_per_mol": 899.6, "entropy_at_298_K_J_per_mol_K": 677, "strongest_harmonic_infrared_bands_[cm⁻¹,km/mol]": [[1455, 328], [1474, 161], [1517, 370], [1577, 927], [1658, 1646]], "atoms_Å": "Co 0.000 0.000 0.000; C 3.823 -1.572 0.205; C 2.377 -1.444 -0.168; O 1.794 -0.440 0.324; C 1.793 -2.399 -1.001; C 0.459 -2.361 -1.407; C -0.078 -3.451 -2.284; O -0.381 -1.472 -1.098; H 3.914 -1.583 1.292; H 4.278 -2.470 -0.209; H 4.360 -0.693 -0.156; H 2.408 -3.217 -1.347; H 0.691 -4.162 -2.577; H -0.528 -3.009 -3.174; H -0.871 -3.977 -1.748; C 0.463 3.021 2.791; C 0.153 1.667 2.228; O 0.294 1.573 0.977; C -0.250 0.641 3.082; C -0.546 -0.653 2.653; C -0.986 -1.681 3.652; O -0.486 -1.067 1.463; H -0.151 3.769 2.288; H 0.293 3.070 3.864; H 1.506 3.262 2.577; H -0.337 0.860 4.136; H -0.977 -1.297 4.670; H -0.333 -2.552 3.582; H -1.995 -2.012 3.398; C -3.753 1.440 -0.988; C -2.274 1.207 -1.066; O -1.807 0.477 -0.149; C -1.540 1.784 -2.102; C -0.165 1.617 -2.263; C 0.535 2.294 -3.403; O 0.588 0.930 -1.518; H -4.267 0.479 -1.045; H -4.110 2.090 -1.783; H -3.996 1.879 -0.019; H -2.066 2.395 -2.820; H -0.157 2.825 -4.055; H 1.086 1.550 -3.981; H 1.266 2.998 -3.001"}}, {"species": "Co(acac)2", "name": "bis(acetylacetonato)cobalt", "formula": "C10H14CoO4", "spin": "quartet", "⟨S²⟩_in_ωB97M-V": 3.758, "spins_tried": ["doublet", "quartet"], "electronic_energies_of_other_low_spins_over_this_one_kJ_per_mol": {"doublet": {"ωB97M-V": 42.2, "PBE0-D3(BJ)": 52.7, "r²SCAN-D4": 17.3, "ωB97M(2)": 10.4}}, "starts_relaxed": {"by the learned potential": 66, "by DFT, until clearly higher": 2}, "in_PBE0-D3(BJ)": {"bonds_to_the_centre": [{"ligand": "acac", "count": 2, "binds": "by 2 of its 2 possible donor atoms", "distances_Å": {"Co–O": [1.932, 1.932]}, "sum_of_those_bonds'_orders": 0.61, "ligand's_intrinsic_charge_e": -0.68}], "angles_degrees": {"O–Co–O": [96, 116, 117]}, "centre's_charge_e": {"intrinsic": 1.36, "Bader": 1.41}, "centre's_intrinsic_spin_population": 2.72, "dipole_moment_D": 0.0, "highest_filled_level_eV": -6.49, "orbital_gap_eV": 5.32, "zero_point_energy_kJ_per_mol": 593.3, "entropy_at_298_K_J_per_mol_K": 562, "strongest_harmonic_infrared_bands_[cm⁻¹,km/mol]": [[1448, 461], [1474, 150], [1504, 303], [1573, 862], [1636, 1092]], "atoms_Å": "Co 0.000 0.000 0.000; C -3.688 1.857 0.761; C -2.562 1.208 0.014; O -1.572 0.858 0.723; C -2.676 1.035 -1.371; C -1.719 0.449 -2.207; C -2.001 0.344 -3.675; O -0.600 -0.018 -1.836; H -3.310 2.741 1.278; H -4.049 1.169 1.528; H -4.513 2.141 0.112; H -3.585 1.387 -1.836; H -1.955 -0.706 -3.973; H -1.216 0.867 -4.227; H -2.970 0.756 -3.946; C 1.794 -3.329 1.826; C 1.615 -1.944 1.280; O 0.481 -1.707 0.767; C 2.676 -1.035 1.370; C 2.666 0.288 0.913; C 3.895 1.129 1.089; O 1.691 0.867 0.345; H 1.619 -4.052 1.027; H 1.038 -3.509 2.592; H 2.783 -3.488 2.249; H 3.585 -1.386 1.836; H 4.702 0.593 1.583; H 4.234 1.473 0.109; H 3.638 2.017 1.669"}}, {"species": "acac", "name": "the neutral radical of the acetylacetonato ligand", "formula": "C5H7O2", "smiles": "CC(=O)C=C(C)[O]", "spin": "doublet", "⟨S²⟩_in_ωB97M-V": 0.77}], "notes_on_the_results": {"doubts": ["Without the double hybrid the functionals' values of the reaction energy still span 95 kJ/mol, and no CCSD(T) decides between them."]}, "run_times": ["search over shapes, conformers and spins, with the learned potential OrbMol-v2, 3 runs (14 to 43 atoms): 49 to 810 s each on 4 vCPUs (AMD EPYC).", "PBE0-D3(BJ) relaxations and vibrations, in the DFT code (43 atoms): 1,507 s on 32 vCPUs (AMD EPYC).", "single points in four functionals, with PBE0's charges and bond orders, in the DFT code (43 atoms): 537 s on 32 vCPUs (AMD EPYC).", "PBE0-D3(BJ) relaxations and vibrations, in the DFT code (29 atoms): 1,467 s on 16 vCPUs (AMD EPYC).", "single points in four functionals, with PBE0's charges and bond orders, in the DFT code, 2 runs (29 atoms): 414 to 550 s each on 16 vCPUs (AMD EPYC).", "PBE0-D3(BJ) relaxations and vibrations, in the DFT code (14 atoms): 62 s on 4 vCPUs (AMD EPYC).", "single points in four functionals, with PBE0's charges and bond orders, in the DFT code (14 atoms): 60 s on 4 vCPUs (AMD EPYC).", "PBE0-D3(BJ) single points of the two unrelaxed fragments, in the DFT code (29 atoms): 57 s on 16 vCPUs (AMD EPYC)."]}